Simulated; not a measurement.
{"formula": "Sc3MgIr2", "space_group": "P4/mmm", "property": "plasma frequency and Fermi velocity", "method": {"name": "r²SCAN", "program": "The DFT code and BoltzTraP2 26.3.1", "known_error": "In our tests on 28 metals, its plasma frequencies missed the measured ones by 13% in the median and were mostly too high, most of all in the magnets Fe and FeSn, at 1.7 and 2.6 times the measured."}, "notes": ["BoltzTraP2 interpolated the bands from 180 irreducible k-points. The sums over the Fermi surface are at 300 K, without spin–orbit coupling. The plasma frequency is Drude's, unscreened. All electrons are taken to have one mean free path λ, which isn't calculated. Correlations that make electrons heavier are left out."], "values": {"plasma_frequency_eV": 4.02, "rms_fermi_velocity_1e5_m_per_s": 5.85, "resistivity_times_mean_free_path_1e-16_ohm_m2": 19.0, "lowest_plasma_frequency_eV": 3.67, "highest_plasma_frequency_eV": 4.66, "resistivity_times_mean_free_path_along_best_axis_1e-16_ohm_m2": 13.5, "resistivity_times_mean_free_path_along_worst_axis_1e-16_ohm_m2": 23.9}, "structure": {"cell": {"a": 3.128, "c": 11.889}, "sites": [["Sc", "1a", 0, 0, 0], ["Sc", "2g", 0, 0, 0.2809], ["Mg", "1d", 0.5, 0.5, 0.5], ["Ir", "2h", 0.5, 0.5, 0.1448]], "relaxed_in": "r²SCAN", "starting_structure": "a calculated one, made by putting other elements into a structure from the Materials Project or the Crystallography Open Database and relaxing it with the learned potential PET-OMat"}, "ground_state": {"method": "r²SCAN", "program": "dft", "energy_above_hull_meV_per_atom": 31, "magnetic_order": "none"}, "notes_on_the_results": {"notes": ["The plasma frequency is 3.67 eV in the ab plane and 4.66 along c, with a root mean square of 4.02. On their own k-mesh, these sums have 0.35 states per eV and atom at the Fermi level.", "The resistivity times λ is 23.9 × 10⁻¹⁶ Ω m² in the ab plane and 13.5 along c, with a harmonic mean of 19.0."]}, "run_times": {"this_property": ["r²SCAN single point with band energies, 2 runs (6 atoms, 392 k-points): 14 s (bands at 84 k-points) and 18 s (bands at 180 k-points) on 4 vCPUs (AMD EPYC).", "r²SCAN single point with band energies (6 atoms, 392 k-points, bands at 320 k-points): 10 s on 16 vCPUs (AMD EPYC).", "BoltzTraP2, band interpolation and Boltzmann transport, 2 runs (6 atoms, 6 bands): 8 s (180 irreducible k-points) and 9 s (84 irreducible k-points) on 4 vCPUs (AMD EPYC).", "Together these used 5.9 vCPU-minutes."]}}